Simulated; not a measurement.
{"formula": "Sr6CaSn(BO3)6", "space_group": "R-3", "property": "shifts of the vibrations at Γ with pressure", "method": {"name": "harmonic modes at Γ, from force constants by perturbation theory in r²SCAN, in cells with 2% less and more volume, with the shape and atoms relaxed", "program": "The DFT code, with our own scripts for the modes and their slopes", "known_error": "In our tests on 14 insulators without moments, half of 62 measured slopes, all under 10 cm⁻¹ per GPa, were met within 0.4, and nine in ten within 1.1."}, "notes": ["A Grüneisen parameter is −d ln ν/d ln V, and a slope is that times the frequency over the bulk modulus, both at zero pressure and 0 K.", "In our tests, two codes' Grüneisen parameters differed by up to 0.15 for lines above 170 cm⁻¹, and mostly by up to 0.4 for those from 90 to 150, and none under 90 was compared. For a line near 90 cm⁻¹ that pressure softens fast, they were −5.9 and −4.4.", "Polar modes are taken at their transverse frequencies.", "The values leave out spin–orbit coupling.", "The remaining notes are on the crystal's structure and ground state.", "The gap in r²SCAN is typically 20 to 30% too narrow, by our tests."], "structure": {"cell": {"a": 12.309, "c": 9.203}, "sites": [["Sr", "18f", 0.034, 0.466, 0.3078], ["Ca", "3a", 0, 0, 0], ["Sn", "3b", 0, 0, 0.5], ["B", "18f", 0.0575, 0.1929, 0.2402], ["O", "18f", 0.0091, 0.2636, 0.188], ["O", "18f", 0.031, 0.8675, 0.1598], ["O", "18f", 0.0362, 0.1587, 0.388]], "relaxed_in": "r²SCAN", "starting_structure": "a calculated one from the Materials Cloud three-dimensional crystals database, as copied in the data set Massive Atomic Diversity"}, "values": {"highest_mode_slope_cm-1_per_GPa": 3.8, "highest_mode_gruneisen_parameter": 0.22, "least_gruneisen_parameter_of_modes_from_50_cm-1": -0.09, "modes": [{"frequency_cm-1": 85, "symmetry": "Eu", "allowed_in": "infrared", "gruneisen_parameter": 2.1, "slope_cm-1_per_GPa": 2.3, "kinetic_energy_and_motion": "Sr 79%"}, {"frequency_cm-1": 89, "symmetry": "Au", "allowed_in": "infrared", "gruneisen_parameter": 2.3, "slope_cm-1_per_GPa": 2.7, "kinetic_energy_and_motion": "Sr 87%"}, {"frequency_cm-1": 94, "symmetry": "Ag", "allowed_in": "Raman", "gruneisen_parameter": 1.0, "slope_cm-1_per_GPa": 1.2, "kinetic_energy_and_motion": "Sr 95%"}, {"frequency_cm-1": 95, "symmetry": "Eg", "allowed_in": "Raman", "gruneisen_parameter": 2.2, "slope_cm-1_per_GPa": 2.7, "kinetic_energy_and_motion": "Sr 93%"}, {"frequency_cm-1": 99, "symmetry": "Ag", "allowed_in": "Raman", "gruneisen_parameter": 3.9, "slope_cm-1_per_GPa": 4.9, "kinetic_energy_and_motion": "Sr 70%, O 29%"}, {"frequency_cm-1": 116, "symmetry": "Au", "allowed_in": "infrared", "gruneisen_parameter": 4.2, "slope_cm-1_per_GPa": 6.3, "kinetic_energy_and_motion": "O 46%, Sr 31%"}, {"frequency_cm-1": 124, "symmetry": "Eu", "allowed_in": "infrared", "gruneisen_parameter": 1.8, "slope_cm-1_per_GPa": 2.8, "kinetic_energy_and_motion": "Sr 75%"}, {"frequency_cm-1": 133, "symmetry": "Eg", "allowed_in": "Raman", "gruneisen_parameter": 1.8, "slope_cm-1_per_GPa": 3.0, "kinetic_energy_and_motion": "Sr 92%"}, {"frequency_cm-1": 140, "symmetry": "Ag", "allowed_in": "Raman", "gruneisen_parameter": 3.4, "slope_cm-1_per_GPa": 6.1, "kinetic_energy_and_motion": "O 65%, Sr 25%; shifts BO₃ groups"}, {"frequency_cm-1": 144, "symmetry": "Au", "allowed_in": "infrared", "gruneisen_parameter": 0.9, "slope_cm-1_per_GPa": 1.6, "kinetic_energy_and_motion": "Sr 62%, Sn 21%"}, {"frequency_cm-1": 146, "symmetry": "Ag", "allowed_in": "Raman", "gruneisen_parameter": 1.2, "slope_cm-1_per_GPa": 2.4, "kinetic_energy_and_motion": "Sr 76%, O 22%"}, {"frequency_cm-1": 150, "symmetry": "Eu", "allowed_in": "infrared", "gruneisen_parameter": 1.2, "slope_cm-1_per_GPa": 2.4, "kinetic_energy_and_motion": "O 37%, Sn 30%, Sr 18%"}, {"frequency_cm-1": 168, "symmetry": "Eg", "allowed_in": "Raman", "gruneisen_parameter": 1.1, "slope_cm-1_per_GPa": 2.4, "kinetic_energy_and_motion": "Sr 83%, O 15%"}, {"frequency_cm-1": 181, "symmetry": "Eg", "allowed_in": "Raman", "gruneisen_parameter": 1.69, "slope_cm-1_per_GPa": 4.0, "kinetic_energy_and_motion": "O 78%; shifts BO₃ groups"}, {"frequency_cm-1": 182, "symmetry": "Au", "allowed_in": "infrared", "gruneisen_parameter": 2.28, "slope_cm-1_per_GPa": 5.4, "kinetic_energy_and_motion": "O 49%, Ca 29%"}, {"frequency_cm-1": 187, "symmetry": "Eu", "allowed_in": "infrared", "gruneisen_parameter": 0.85, "slope_cm-1_per_GPa": 2.1, "kinetic_energy_and_motion": "O 58%, Sr 20%"}, {"frequency_cm-1": 193, "symmetry": "Eu", "allowed_in": "infrared", "gruneisen_parameter": 2.35, "slope_cm-1_per_GPa": 5.9, "kinetic_energy_and_motion": "O 54%, Sr 19%, Ca 17%"}, {"frequency_cm-1": 201, "symmetry": "Ag", "allowed_in": "Raman", "gruneisen_parameter": 1.17, "slope_cm-1_per_GPa": 3.1, "kinetic_energy_and_motion": "O 77%, Sr 20%; turns BO₃ groups"}, {"frequency_cm-1": 208, "symmetry": "Au", "allowed_in": "infrared", "gruneisen_parameter": 0.53, "slope_cm-1_per_GPa": 1.4, "kinetic_energy_and_motion": "Sr 36%, O 28%, Sn 28%"}, {"frequency_cm-1": 209, "symmetry": "Eg", "allowed_in": "Raman", "gruneisen_parameter": 1.45, "slope_cm-1_per_GPa": 3.9, "kinetic_energy_and_motion": "O 83%; turns BO₃ groups"}, {"frequency_cm-1": 219, "symmetry": "Eu", "allowed_in": "infrared", "gruneisen_parameter": 1.37, "slope_cm-1_per_GPa": 3.9, "kinetic_energy_and_motion": "O 60%, Sr 19%, Ca 18%"}, {"frequency_cm-1": 231, "symmetry": "Au", "allowed_in": "infrared", "gruneisen_parameter": 1.28, "slope_cm-1_per_GPa": 3.8, "kinetic_energy_and_motion": "O 79%"}, {"frequency_cm-1": 234, "symmetry": "Ag", "allowed_in": "Raman", "gruneisen_parameter": 1.62, "slope_cm-1_per_GPa": 4.9, "kinetic_energy_and_motion": "O 84%"}, {"frequency_cm-1": 236, "symmetry": "Eu", "allowed_in": "infrared", "gruneisen_parameter": 1.31, "slope_cm-1_per_GPa": 4.0, "kinetic_energy_and_motion": "O 74%; turns BO₃ groups"}, {"frequency_cm-1": 244, "symmetry": "Eg", "allowed_in": "Raman", "gruneisen_parameter": 1.61, "slope_cm-1_per_GPa": 5.1, "kinetic_energy_and_motion": "O 87%; turns BO₃ groups"}, {"frequency_cm-1": 261, "symmetry": "Au", "allowed_in": "infrared", "gruneisen_parameter": 1.36, "slope_cm-1_per_GPa": 4.6, "kinetic_energy_and_motion": "O 75%"}, {"frequency_cm-1": 267, "symmetry": "Ag", "allowed_in": "Raman", "gruneisen_parameter": 1.59, "slope_cm-1_per_GPa": 5.5, "kinetic_energy_and_motion": "O 80%; shifts BO₃ groups"}, {"frequency_cm-1": 274, "symmetry": "Eg", "allowed_in": "Raman", "gruneisen_parameter": 1.56, "slope_cm-1_per_GPa": 5.5, "kinetic_energy_and_motion": "O 89%"}, {"frequency_cm-1": 279, "symmetry": "Au", "allowed_in": "infrared", "gruneisen_parameter": 1.25, "slope_cm-1_per_GPa": 4.5, "kinetic_energy_and_motion": "O 64%, Ca 27%"}, {"frequency_cm-1": 289, "symmetry": "Eg", "allowed_in": "Raman", "gruneisen_parameter": 1.63, "slope_cm-1_per_GPa": 6.1, "kinetic_energy_and_motion": "O 86%"}, {"frequency_cm-1": 292, "symmetry": "Eu", "allowed_in": "infrared", "gruneisen_parameter": 2.17, "slope_cm-1_per_GPa": 8.2, "kinetic_energy_and_motion": "O 61%, Ca 25%"}, {"frequency_cm-1": 314, "symmetry": "Eu", "allowed_in": "infrared", "gruneisen_parameter": 1.29, "slope_cm-1_per_GPa": 5.2, "kinetic_energy_and_motion": "O 79%"}, {"frequency_cm-1": 320, "symmetry": "Eg", "allowed_in": "Raman", "gruneisen_parameter": 1.1, "slope_cm-1_per_GPa": 4.5, "kinetic_energy_and_motion": "O 92%; turns BO₃ groups"}, {"frequency_cm-1": 329, "symmetry": "Au", "allowed_in": "infrared", "gruneisen_parameter": 2.4, "slope_cm-1_per_GPa": 10.2, "kinetic_energy_and_motion": "O 71%, Ca 20%"}, {"frequency_cm-1": 357, "symmetry": "Ag", "allowed_in": "Raman", "gruneisen_parameter": 1.48, "slope_cm-1_per_GPa": 6.8, "kinetic_energy_and_motion": "O 88%; turns BO₃ groups"}, {"frequency_cm-1": 360, "symmetry": "Ag", "allowed_in": "Raman", "gruneisen_parameter": 1.02, "slope_cm-1_per_GPa": 4.8, "kinetic_energy_and_motion": "O 91%"}, {"frequency_cm-1": 373, "symmetry": "Au", "allowed_in": "infrared", "gruneisen_parameter": 1.06, "slope_cm-1_per_GPa": 5.1, "kinetic_energy_and_motion": "O 85%"}, {"frequency_cm-1": 374, "symmetry": "Eu", "allowed_in": "infrared", "gruneisen_parameter": 1.0, "slope_cm-1_per_GPa": 4.8, "kinetic_energy_and_motion": "O 70%, Sn 24%"}, {"frequency_cm-1": 582, "symmetry": "Eg", "allowed_in": "Raman", "gruneisen_parameter": 0.26, "slope_cm-1_per_GPa": 1.9, "kinetic_energy_and_motion": "O 92%; bends BO₃ groups"}, {"frequency_cm-1": 583, "symmetry": "Eu", "allowed_in": "infrared", "gruneisen_parameter": 0.28, "slope_cm-1_per_GPa": 2.1, "kinetic_energy_and_motion": "O 92%; bends BO₃ groups"}, {"frequency_cm-1": 583, "symmetry": "Ag", "allowed_in": "Raman", "gruneisen_parameter": 0.28, "slope_cm-1_per_GPa": 2.1, "kinetic_energy_and_motion": "O 93%; bends BO₃ groups"}, {"frequency_cm-1": 586, "symmetry": "Au", "allowed_in": "infrared", "gruneisen_parameter": 0.23, "slope_cm-1_per_GPa": 1.8, "kinetic_energy_and_motion": "O 91%; bends BO₃ groups"}, {"frequency_cm-1": 623, "symmetry": "Eg", "allowed_in": "Raman", "gruneisen_parameter": 0.3, "slope_cm-1_per_GPa": 2.4, "kinetic_energy_and_motion": "O 89%; bends BO₃ groups"}, {"frequency_cm-1": 623, "symmetry": "Au", "allowed_in": "infrared", "gruneisen_parameter": 0.31, "slope_cm-1_per_GPa": 2.5, "kinetic_energy_and_motion": "O 88%; bends BO₃ groups"}, {"frequency_cm-1": 627, "symmetry": "Ag", "allowed_in": "Raman", "gruneisen_parameter": 0.34, "slope_cm-1_per_GPa": 2.7, "kinetic_energy_and_motion": "O 85%, B 15%; bends BO₃ groups"}, {"frequency_cm-1": 639, "symmetry": "Eu", "allowed_in": "infrared", "gruneisen_parameter": 0.33, "slope_cm-1_per_GPa": 2.7, "kinetic_energy_and_motion": "O 87%; bends BO₃ groups"}, {"frequency_cm-1": 733, "symmetry": "Eu", "allowed_in": "infrared", "gruneisen_parameter": -0.09, "slope_cm-1_per_GPa": -0.8, "kinetic_energy_and_motion": "B 79%, O 20%; bends BO₃ groups"}, {"frequency_cm-1": 740, "symmetry": "Au", "allowed_in": "infrared", "gruneisen_parameter": -0.05, "slope_cm-1_per_GPa": -0.4, "kinetic_energy_and_motion": "B 77%, O 23%; bends BO₃ groups"}, {"frequency_cm-1": 750, "symmetry": "Eg", "allowed_in": "Raman", "gruneisen_parameter": -0.02, "slope_cm-1_per_GPa": -0.2, "kinetic_energy_and_motion": "B 77%, O 23%; bends BO₃ groups"}, {"frequency_cm-1": 754, "symmetry": "Ag", "allowed_in": "Raman", "gruneisen_parameter": 0.0, "slope_cm-1_per_GPa": 0.0, "kinetic_energy_and_motion": "B 75%, O 25%; bends BO₃ groups"}, {"frequency_cm-1": 927, "symmetry": "Au", "allowed_in": "infrared", "gruneisen_parameter": 0.28, "slope_cm-1_per_GPa": 3.4, "kinetic_energy_and_motion": "O 98%; stretches B–O symmetrically"}, {"frequency_cm-1": 930, "symmetry": "Eg", "allowed_in": "Raman", "gruneisen_parameter": 0.3, "slope_cm-1_per_GPa": 3.6, "kinetic_energy_and_motion": "O 98%; stretches B–O symmetrically"}, {"frequency_cm-1": 940, "symmetry": "Eu", "allowed_in": "infrared", "gruneisen_parameter": 0.29, "slope_cm-1_per_GPa": 3.5, "kinetic_energy_and_motion": "O 99%; stretches B–O symmetrically"}, {"frequency_cm-1": 949, "symmetry": "Ag", "allowed_in": "Raman", "gruneisen_parameter": 0.27, "slope_cm-1_per_GPa": 3.3, "kinetic_energy_and_motion": "O 100%; stretches B–O symmetrically"}, {"frequency_cm-1": 1166, "symmetry": "Eg", "allowed_in": "Raman", "gruneisen_parameter": 0.42, "slope_cm-1_per_GPa": 6.4, "kinetic_energy_and_motion": "B 73%, O 27%; stretches B–O antisymmetrically"}, {"frequency_cm-1": 1176, "symmetry": "Au", "allowed_in": "infrared", "gruneisen_parameter": 0.41, "slope_cm-1_per_GPa": 6.2, "kinetic_energy_and_motion": "B 75%, O 25%; stretches B–O antisymmetrically"}, {"frequency_cm-1": 1218, "symmetry": "Eu", "allowed_in": "infrared", "gruneisen_parameter": 0.43, "slope_cm-1_per_GPa": 6.7, "kinetic_energy_and_motion": "B 71%, O 29%; stretches B–O antisymmetrically"}, {"frequency_cm-1": 1270, "symmetry": "Ag", "allowed_in": "Raman", "gruneisen_parameter": 0.39, "slope_cm-1_per_GPa": 6.5, "kinetic_energy_and_motion": "B 69%, O 31%; stretches B–O antisymmetrically"}, {"frequency_cm-1": 1317, "symmetry": "Eu", "allowed_in": "infrared", "gruneisen_parameter": 0.23, "slope_cm-1_per_GPa": 3.9, "kinetic_energy_and_motion": "B 74%, O 26%; stretches B–O antisymmetrically"}, {"frequency_cm-1": 1331, "symmetry": "Eg", "allowed_in": "Raman", "gruneisen_parameter": 0.24, "slope_cm-1_per_GPa": 4.1, "kinetic_energy_and_motion": "B 73%, O 27%; stretches B–O antisymmetrically"}, {"frequency_cm-1": 1334, "symmetry": "Ag", "allowed_in": "Raman", "gruneisen_parameter": 0.19, "slope_cm-1_per_GPa": 3.2, "kinetic_energy_and_motion": "B 74%, O 26%; stretches B–O antisymmetrically"}, {"frequency_cm-1": 1347, "symmetry": "Au", "allowed_in": "infrared", "gruneisen_parameter": 0.22, "slope_cm-1_per_GPa": 3.8, "kinetic_energy_and_motion": "B 73%, O 27%; stretches B–O antisymmetrically"}], "bulk_modulus_GPa": 77, "percent_change_of_axes_for_1_percent_of_volume": {"a": 0.43, "c": 0.14}}, "ground_state": {"method": "r²SCAN", "program": "dft", "energy_above_hull_meV_per_atom": 0, "magnetic_order": "none"}, "notes_on_the_results": {"notes": ["A separate calculation of its harmonic spectrum, by frozen waves, found no imaginary mode at its own wavevectors."]}, "run_times": {"this_property": ["r²SCAN relaxation in a fixed cell, 5 runs (32 atoms, 100 k-points): from 17 s (4 steps) to 30 s (5 steps) on 16 vCPUs (AMD EPYC), summing to 1.9 min.", "r²SCAN DFPT Γ-point phonons with their ground state, 3 runs (32 atoms, 3×3×3 k-mesh): 47 to 58 s each on 16 vCPUs (AMD EPYC), summing to 2.5 min.", "Together these used 71 vCPU-minutes."]}}